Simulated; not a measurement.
{"formula": "Zr5Co2Cu", "space_group": "I4/mcm", "property": "Bader charges", "method": {"name": "r²SCAN, with Bader's analysis of the density", "program": "our DFT code", "known_error": "In our tests on over 100 crystals, our DFT code's and VASP's mean charges of an element differed by 0.01 e in the median, and by about 0.3 e at most, in perchlorates, where our DFT code's match a calculation with all the electrons."}, "notes": ["Sites are numbered by element in the order of the structure's list, and are given only where an element's atoms differ by 0.05 e or more.", "A Bader charge is not an oxidation state: in a salt it's usually smaller, and in an alloy it also counts how the atoms share the space.", "Our own script averages the atoms' charges, and gives any maximum of the density on a bond between two like atoms of a non-metal or metalloid to those atoms.", "Electrons between the atoms, as in an electride, count as an atom's unless the density has a maximum there.", "The remaining notes are on the crystal's structure and ground state.", "r²SCAN puts the magnetic metals Cr, Fe and Co too low in energy beside many of their compounds, so one that has been made can seem unstable, most of all where that element is among its competing phases."], "caution": "The crystal's structure or ground state is in some doubt; see the notes after the results.", "structure": {"cell": {"a": 7.287, "c": 11.03}, "sites": [["Zr", "4c", 0, 0, 0], ["Zr", "16l", 0.1564, 0.6564, 0.1433], ["Co", "8h", 0.3693, 0.8693, 0], ["Cu", "4a", 0, 0, 0.25]], "relaxed_in": "r²SCAN", "starting_structure": "a calculated one from the Alexandria database"}, "values": {"mean_charges_e": {"Zr": 1.1, "Co": -1.91, "Cu": -1.66}, "charges_of_unlike_sites_e": {"Zr1": 1.23, "Zr2": 1.07}, "mean_basin_volumes_Å3": {"Zr": 16.6, "Co": 20.5, "Cu": 22.5}}, "ground_state": {"method": "r²SCAN", "program": "our DFT code", "energy_above_hull_meV_per_atom": 81, "magnetic_order": "antiferromagnetic"}, "notes_on_the_results": {"notes": ["The remaining notes are on the crystal's structure and ground state.", "DFT often gives a metal weak moments that the real one lacks, so this one's may not be real."]}, "run_times": {"this_property": ["Our DFT code, r²SCAN single point with Bader charges, 2 runs (32 atoms, 150 k-points, spin-polarised): 2.7 to 5.0 min each on 16 vCPUs (Intel Xeon)."]}}